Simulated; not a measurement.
{"formula": "YSc3O6", "space_group": "P2_1/m", "property": "large polarons", "method": {"name": "r²SCAN, by Fröhlich's model and Feynman's solution of it, from the band masses, the Born charges and the vibrations at Γ", "program": "dft", "known_error": "In our tests on six simple semiconductors and halides, the electrons' coupling lay within 20% of the value that follows from measurements in five (listed by Devreese, arXiv:cond-mat/0004497) and was half of it in CuCl (whose measured phonon we took from memory), and holes, edges of d or f bands and compounds of Pb, Bi or Po weren't tested."}, "notes": ["Masses are in electron masses, at the polar phonons' energy from each band edge, and α is the Fröhlich coupling. The model leaves out short-range forces, which can trap a carrier whatever its α.", "The remaining notes are on the crystal's structure and ground state.", "The gap in r²SCAN is typically 20 to 30% too narrow, by our tests."], "caution": "Some of these results are doubtful; see the notes after them.", "values": {"electron_frohlich_coupling": 2.35, "electron_polaron_binding_meV": 194, "electron_polaron_mass_m_e": 1.7, "hole_frohlich_coupling": 2.86, "hole_polaron_binding_meV": 239, "hole_polaron_mass_m_e": 3.2, "mean_longitudinal_polar_phonon_meV": 80}, "structure": {"cell": {"a": 8.65, "b": 3.183, "c": 8.791, "beta": 108.04}, "sites": [["Y", "2e", 0.0567, 0.25, 0.1948], ["Sc", "2e", 0.1676, 0.25, 0.5907], ["Sc", "2e", 0.4519, 0.25, 0.3308], ["Sc", "2e", 0.677, 0.25, 0.0091], ["O", "2e", 0.1179, 0.25, 0.9559], ["O", "2e", 0.3975, 0.25, 0.5584], ["O", "2e", 0.465, 0.25, 0.102], ["O", "2e", 0.7219, 0.25, 0.7703], ["O", "2e", 0.7949, 0.25, 0.2573], ["O", "2e", 0.9243, 0.25, 0.5924]], "relaxed_in": "r²SCAN", "starting_structure": "a calculated one from the Alexandria database"}, "ground_state": {"method": "r²SCAN", "program": "dft", "energy_above_hull_meV_per_atom": 42, "magnetic_order": "none"}, "notes_on_the_results": {"notes": ["ε∞ is 4.51 and ε₀ is 19.8, and 1/ε∞ − 1/ε₀, as a mean over directions, is 0.171. The longitudinal polar modes that screen most lie between 74 and 88 meV.", "Electrons, at Γ: the conductivity mass is 1.1, and α uses ⟨√m⟩² = 1.1. Summed over the polar modes, α is 2.35, and with a mean phonon of 80 meV the length √(ħ/2mω) is 6.6 Å. The polaron is bound by 194 meV, and its mass is 1.7.", "Holes, at Γ: the conductivity mass is 1.4, and α uses ⟨√m⟩² = 1.6. Summed over the polar modes, α is 2.86, and with a mean phonon of 81 meV the length √(ħ/2mω) is 5.4 Å. The polaron is bound by 239 meV, and its mass is 3.2. With the band's anisotropy, the coupling is taken to add to the polaron's mass as α = 3.72 would in a round band. By direction and band, the masses run from about 0.58 to 4.1 or more, so one mass stands for them only roughly. So heavy a carrier, with so short a length, may really be a small polaron, which this model doesn't describe."]}, "run_times": {"this_property": ["r²SCAN DFPT Γ-point phonons, permittivity and Born charges with their ground state (20 atoms, 48 k-points, 48-point k-mesh for the density and further k-points of its own for the field's response): 5 s on one H100 GPU.", "r²SCAN single point with band energies (20 atoms, 48 k-points, bands at 105 k-points): 7 s on 16 vCPUs (AMD EPYC).", "Together these used 1.9 vCPU-minutes and 5 s of an H100."]}}